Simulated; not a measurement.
{"formula": "Bi4SeS5", "space_group": "C2/m", "property": "band gap under pressure", "method": {"name": "r²SCAN+rVV10, from cells of slightly less and more volume with the shape and atoms relaxed, at 0 K", "program": "dft", "known_error": "In our tests of r²SCAN on nine mostly stiff crystals without moments, the gap's dE/d ln V was on average 1.0 eV from the measured one and its dE/dP 7 meV per GPa, though a soft crystal's error per GPa can be many times that."}, "notes": ["The remaining notes are on the crystal's structure and ground state.", "The ground state's two gaps alone don't show whether spin–orbit coupling has inverted the bands.", "Without spin–orbit coupling, the gap in r²SCAN+rVV10 of a compound of Pb, Bi or Po can be far wider than the real one, as it is in PbTe and Bi₂Te₃.", "With spin–orbit coupling a gap in r²SCAN+rVV10 is usually too narrow, unless the bands are inverted, so it needn't be nearer the real one than the gap without."], "caution": "Some of these results are doubtful; see the notes after them.", "values": {"gap_slope_with_pressure_meV_per_GPa": -86.2, "gap_slope_with_log_volume_eV": 2.3, "least_direct_gap_slope_with_log_volume_eV": 2.66, "hydrostatic_bulk_modulus_GPa": 26.7}, "structure": {"cell": {"a": 17.618, "b": 4.066, "c": 8.15, "beta": 105.84}, "sites": [["Bi", "4i", 0.1827, 0, 0.1146], ["Bi", "4i", 0.4844, 0, 0.7229], ["Se", "2a", 0, 0, 0], ["S", "2c", 0, 0, 0.5], ["S", "4i", 0.3377, 0, 0.1353], ["S", "4i", 0.3327, 0, 0.6524]], "relaxed_in": "r²SCAN+rVV10", "starting_structure": "a calculated one from the Alexandria database"}, "ground_state": {"method": "r²SCAN+rVV10", "program": "dft", "energy_above_hull_meV_per_atom": 102, "band_gap_eV": 0.72, "band_gap_with_spin_orbit_eV": 0.24, "magnetic_order": "none"}, "notes_on_the_results": {"notes": ["With 2% less and more volume (steps of 0.02 in ln V), and the shape and atoms relaxed, the pressure changes by +0.60 and −0.47 GPa, which is a bulk modulus of 26.7 GPa. Each 1% of volume changes a by 0.20%, b by 0.10% and c by 0.43%, and the angles too.", "The r²SCAN+rVV10 gap changes by −44 meV when squeezed and by +48 meV when stretched, so dE/d ln V is 2.30 eV and dE/dP is −86.2 meV per GPa.", "The least direct gap changes by −56 meV when squeezed and by +50 meV when stretched, so its dE/d ln V is 2.66 eV and its dE/dP is −99.8 meV per GPa.", "Spin–orbit coupling more than halves the gap in r²SCAN+rVV10, so these values, which leave it out, may be far off."]}, "run_times": {"this_property": ["r²SCAN+rVV10 relaxation in a fixed cell, 9 runs (10 atoms, 160 k-points): from 17 s (5 steps) to 35 s (7 steps) on 16 vCPUs (AMD EPYC), summing to 3.7 min.", "r²SCAN+rVV10 single point with band energies, 3 runs (10 atoms, 96 k-points, bands at 45 k-points): 9 to 11 s each on 16 vCPUs (AMD EPYC), summing to 30 s.", "Together these used 68 vCPU-minutes."]}}